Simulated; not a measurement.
{"formula": "Au2B2Se3S", "space_group": "C2", "property": "electric field gradients and quadrupole couplings", "method": {"name": "r²SCAN", "program": "dft", "known_error": "These runs use's own PAW data, which differ from the ground state's."}, "notes": ["The gradients are for atoms at rest. Vzz is the tensor's principal value of largest size. A coupling is the size of eQVzz/h, for the isotope's tabulated quadrupole moment Q (Stone, IAEA, INDC(NDS)-0833, 2021). A site's number counts its element's sites in the structure's order.", "Spin–orbit coupling is left out, which can move the gradients at and beside Au. In our tests it moved some heavy elements' by next to nothing, and Bi's in Bi₂Se₃ by over half.", "The remaining notes are on the crystal's structure and ground state.", "The gap in r²SCAN is typically 20 to 30% too narrow, by our tests."], "caution": "Some of these results are doubtful; see the notes after them.", "structure": {"cell": {"a": 10.797, "b": 5.687, "c": 5.507, "beta": 120.98}, "sites": [["Au", "4c", 0.1133, 0, 0.7947], ["B", "4c", 0.1219, 0.5025, 0.3771], ["Se", "2a", 0, 0.69, 0], ["Se", "4c", 0.2313, 0.2325, 0.3024], ["S", "2b", 0, 0.3539, 0.5]], "relaxed_in": "r²SCAN", "starting_structure": "a guess, made by putting other elements into a structure that a learned potential had relaxed, and scaling its cell"}, "values": {"sites": {"Au": {"Vzz_1e21_V_per_m2": 21.4, "asymmetry": 0.49, "Vzz_axis": "at 84° to its shortest bond (to S)", "isotope": "197Au", "quadrupole_coupling_size_MHz": 283, "highest_NQR_line_MHz": 147}, "B": {"Vzz_1e21_V_per_m2": -0.131, "asymmetry": 0.86, "isotope": "11B", "quadrupole_coupling_size_MHz": 0.129, "highest_NQR_line_MHz": 0.072}, "Se1": {"Vzz_1e21_V_per_m2": -24.3, "asymmetry": 0.87}, "Se2": {"Vzz_1e21_V_per_m2": -19.9, "asymmetry": 0.99}, "S": {"Vzz_1e21_V_per_m2": -13.5, "asymmetry": 0.36, "isotope": "33S", "quadrupole_coupling_size_MHz": 22.7, "highest_NQR_line_MHz": 11.6}}}, "ground_state": {"method": "r²SCAN", "program": "dft", "energy_above_hull_meV_per_atom": 235, "magnetic_order": "none"}, "notes_on_the_results": {"notes": ["By Löwdin's projections in the DFT code, Au's d orbitals hold 9.80 electrons, and dxy + dx²−y² − (dxz + dyz)/2 − dz² is −0.01, with z along the axis of Vzz. These counts move charge from anions to cations, so they compare only between sites with like neighbours, and to about 0.03 electron. A positive imbalance makes Vzz more positive, but uneven p orbitals, which aren't counted, often outweigh it.", "The gradient at Au is less sure than the known error says. Those of linear gold(I) were 11 to 38% too small, and those of square-planar gold(III) up to 1.9 mm/s off, most of all where the measured one is near zero.", "Where the asymmetry is near 1, Vzz's sign and axis say little.", "The remaining notes are on the crystal's structure and ground state.", "The crystal's relaxation moved far from the starting structure."]}, "run_times": {"this_property": ["r²SCAN single point with electric field gradients (8 atoms, 245 k-points): 22 s on 4 vCPUs (Intel Xeon).", "r²SCAN single point (8 atoms, 245 k-points): 41 s on 4 vCPUs (AMD EPYC).", "Together these used 4.2 vCPU-minutes."]}}